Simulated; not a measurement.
{"formula": "Zr3TaCo8", "space_group": "R3m", "property": "magnetic ground state among collinear orders", "method": {"name": "r²SCAN", "program": "dft", "known_error": "On metals of V to Ni other than oxides and halides in our tests, it told rightly whether a magnet has a net moment or is an antiferromagnet in 82 of 96, made strong magnets' net moments 14% too large on average, and gave moments to 13 of 22 that have no magnetic order. Its competing phases and elements may have used any of our builds. Put on one zero, their energies agreed within 0.13 meV per atom in nine of ten, but about one magnetic run in fifty ended in another state."}, "notes": ["The moments are spins alone, and a site's is that within a sphere whose radius is about 0.4 of its atom's shortest bond.", "A label such as Zr1 counts that element's sites, in the structure's order.", "The values with spin–orbit coupling rest on a further run, with no atom moved and the spins started along c. All the others leave it out.", "The polarisation is averaged over about 0.1 eV.", "Moments that are too large can reverse the polarisation's sign, as they do in iron.", "r²SCAN puts the magnetic metals Cr, Fe and Co too low in energy beside many of their compounds, so one that has been made can seem unstable, most of all where that element is among its competing phases.", "In our tests r²SCAN made most magnetic metals' net moments too large, a few by over half. A weak moment can be several times too large, and even a large one may not be real."], "caution": "Some of these results are doubtful; see the notes after them.", "structure": {"cell": {"a": 4.877, "c": 23.876}, "sites": [["Zr", "3a", 0, 0, 0], ["Zr", "3a", 0, 0, 0.1266], ["Zr", "3a", 0, 0, 0.5047], ["Ta", "3a", 0, 0, 0.6292], ["Co", "3a", 0, 0, 0.3142], ["Co", "3a", 0, 0, 0.8145], ["Co", "9b", 0.1662, 0.8338, 0.8987], ["Co", "9b", 0.1673, 0.8327, 0.397]], "relaxed_in": "r²SCAN", "starting_structure": "a calculated one, made by putting other elements into a structure from the Materials Project or the Crystallography Open Database and relaxing it with the learned potential PET-OMat"}, "values": {"magnetic_order": "ferromagnetic", "kind_of_order_is_decided_in_this_method": true, "net_moment_μB_per_formula_unit": 9.08, "magnetisation_T": 0.65, "site_moments_μB": {"Zr1": -0.21, "Zr2": -0.33, "Zr3": -0.27, "Ta": -0.11, "Co1": 1.44, "Co2": 1.37, "Co3": 1.42, "Co4": 1.42}, "spin_polarisation_at_fermi_level_percent": 39, "with_spin_orbit": {"sizes_of_spin_moments_μB": {"Zr": {"from": 0.22, "to": 0.33}, "Co": 1.4}, "net_spin_moment_μB_per_formula_unit": 8.87}, "without_it_on_the_same_k_points": {"sizes_of_spin_moments_μB": {"Zr": {"from": 0.22, "to": 0.33}, "Co": 1.4}, "net_spin_moment_μB_per_formula_unit": 8.88}, "list_of_orders": [{"order": "parallel spins", "energy_meV_per_magnetic_atom": 0}, {"order": "spins opposed in all of the Co1–Co3 pairs at 2.42 Å, none of the Co1–Co4 pairs at 2.43 Å, none of the Co2–Co4 pairs at 2.45 Å and none of the Co2–Co3 pairs at 2.45 Å", "energy_meV_per_magnetic_atom": 11.7}, {"order": "spins opposed in none of the Co1–Co3 pairs at 2.42 Å, all of the Co1–Co4 pairs at 2.43 Å, none of the Co2–Co4 pairs at 2.45 Å and none of the Co2–Co3 pairs at 2.45 Å", "energy_meV_per_magnetic_atom": 22}]}, "ground_state": {"method": "r²SCAN", "program": "dft", "energy_above_hull_meV_per_atom": 66}, "notes_on_the_results": {"notes": ["By their coarse meshes of k-points, the list's energies can be several meV off.", "The opposed moments on Zr are too small to count in the order's name, and over 0.5 μB they would make it ferrimagnetic.", "This is the lowest state found from 21 collinear starts. The list's distances and energies, per Co, are from rougher runs with fewer k-points, on the structure relaxed from parallel spins. With the two compared states relaxed and with the full k-points, the best other state of short period (spins opposed in all of the Co1–Co3 pairs at 2.42 Å, none of Co1–Co4 at 2.43 Å, none of Co2–Co4 at 2.45 Å and all of Co2–Co3 at 2.45 Å) lies 28 meV per Co higher. An order that turns over less often, as with two layers up and two down, or unevenly, as with one spin in four, lies closer to parallel spins, at +10.5 meV per Co with the full k-points, but isn't counted as the best other state. At least one more order whose period is longer than the shortest in its direction lies closer too, and isn't counted either. The list leaves out further states, from +24 up.", "The best other state, which lay at +40 meV per Co in the rougher runs, has relaxed into a structure that differs from the ground state's by a strain of up to 1.6% and shifts of up to 0.08 Å. A start with parallel spins that is relaxed from there reaches no clearly lower form."]}}